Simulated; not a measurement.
{"formula": "ZrW5Mo6", "space_group": "Immm", "property": "orbital make-up of the electronic states", "method": {"name": "r²SCAN, with Löwdin's projections of the states", "program": "our DFT code", "known_error": "In our tests on 61 crystals, our DFT code and VASP agreed within 0.05 eV on a centre and 1 point on a share nine times in ten, but another choice of orbitals often changes a share by 10 to 60% of itself, and typically moves a centre by 0.1 eV, or by 0.3 for an early metal's d and 0.7 for a metal's p."}, "notes": ["Our DFT code projects the states on free atoms' orbitals, made orthogonal by Löwdin's method, and our own script averages over energy, so counts and shares are approximate.", "A shell's centre is the mean energy of the middle 80% of its filled states, over all its element's atoms, and its marks are the means around their 10% and 90% points. Its count includes its share of the bonds, so a formally empty shell has one too.", "Energies are from the Fermi level, and states are counted down to −17 eV. A shell may have gaps between its marks, so its centre is a mean and needn't be a level. Weight in a distant band can pull a mark far out, and the centre too.", "Densities of states are of both spins, and are converged to about 5%, except beside narrow peaks and in dips. Those at the Fermi level are averaged over about 0.1 eV, so beside a steep edge they take in its tail.", "The rest of the states lies in shells that aren't named, such as most elements' outer s, or in no orbital, as between the atoms. Most metals' empty p shells aren't projected on, so their neighbours' counts and shares take in part of that weight.", "These states are calculated without spin–orbit coupling, which would split W 5d."], "values": {"filled_shells": {"Zr 4d": {"electrons_per_atom": 3.1, "centre_eV": -2.32, "lower_mark_eV": -4.6, "upper_mark_eV": -0.7}, "W 5d": {"electrons_per_atom": 4.8, "centre_eV": -2.83, "lower_mark_eV": -4.7, "upper_mark_eV": -1.1}, "Mo 4d": {"electrons_per_atom": 5.3, "centre_eV": -2.66, "lower_mark_eV": -4.7, "upper_mark_eV": -0.9}}, "states_at_the_fermi_level_per_eV_per_atom": 0.42, "mean_states_per_eV_per_atom_in_ranges_from_the_fermi_level": {"−1.5 to 0 eV": 0.82, "−0.3 to 0 eV": 0.49, "0 to 0.3 eV": 0.42, "0 to 1.5 eV": 0.62}, "shares_at_the_fermi_level_percent": {"Mo 4d": 54, "W 5d": 25, "Zr 4d": 4, "the rest": 17}, "states_at_the_fermi_level_per_eV_per_atom_of_its_element": {"Zr 4d": 0.2, "W 5d": 0.25, "Mo 4d": 0.46}}, "structure": {"cell": {"a": 4.5, "b": 6.368, "c": 13.5}, "sites": [["Zr", "2a", 0, 0, 0], ["W", "2d", 0.5, 0, 0.5], ["W", "4i", 0, 0, 0.3338], ["W", "4j", 0.5, 0, 0.1688], ["Mo", "4h", 0, 0.2443, 0.5], ["Mo", "8l", 0, 0.2528, 0.1693]], "relaxed_in": "r²SCAN", "starting_structure": "a calculated one from the Alexandria database"}, "ground_state": {"method": "r²SCAN", "program": "our DFT code", "energy_above_hull_meV_per_atom": 19, "magnetic_order": "none"}, "notes_on_the_results": {"notes": ["Within 1.5 eV of the Fermi level the density of states, per eV and atom and averaged over about 0.1 eV, is highest (1.60) at the lower end of that range. Within 1.5 eV of the Fermi level it is lowest (0.40) at +0.50 eV."]}, "run_times": {"this_property": ["Our DFT code, r²SCAN single point with density of states (12 atoms, 8×8×8 k-mesh, 15×15×15 k-mesh for the density of states): 57 s on 16 vCPUs (AMD EPYC)."]}}